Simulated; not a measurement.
{"formula": "Cu2CoSnS4", "space_group": "I-42m", "property": "the optical frequencies, with the atoms that move in each", "method": {"name": "lattice dynamics at Γ, starting from the crystal as relaxed in OFR2", "program": "VASP 6.6.1", "run_in": "OFR2", "as_run": ["VASP calculated the vibrations at Γ from displacements in OFR2, for the relaxed crystal, in its magnetic order and averaged over that order's domains."], "in_general": "The harmonic frequencies at the zone centre of the primitive cell are calculated in the ground state's own method and magnetic order, for a metal or an insulator. They leave out the longitudinal shift, anharmonicity and the rest of the zone, so they can't show that a crystal is stable. Against 15 or more crystals' measurements, r²SCAN's and HSE06's highest frequency was typically 2 or 3% off, more if soft. Our DFT code gives the force constants, or VASP the forces on displaced atoms, from which our own scripts take them. The scripts impose the crystal's symmetry and the acoustic sum rule, and find the modes."}, "values": {"lowest_optical_vibration_at_Γ_in_cm⁻¹": 78, "highest_vibration_at_Γ_without_the_longitudinal_shift_in_cm⁻¹": 338}, "structure": {"cell": {"a": 5.348, "c": 10.614}, "sites": [["Cu", "4d", 0, 0.5, 0.25], ["Co", "2a", 0, 0, 0], ["Sn", "2b", 0, 0, 0.5], ["S", "8i", 0.2333, 0.2333, 0.132]], "relaxed_in": "OFR2", "starting_structure": "a measured one from the Crystallography Open Database"}, "notes_on_the_results": {"notes": ["VASP calculated the vibrations at Γ from displacements in OFR2, for the relaxed crystal, in its magnetic order and averaged over that order's domains.", "Optical vibrations at Γ in cm⁻¹, each with the element that has the largest share of its kinetic energy: 78 (×2, 46% Cu), 86 (89% Cu), 106 (×2, 54% Cu), 107 (49% Sn), 164 (66% Cu), 171 (×2, 43% Cu), 267 (×2, 73% S), 278 (100% S), 287 (100% S), 311 (89% S), 315 (100% S), 315 (62% S), 317 (×2, 79% S), 323 (×2, 80% S), 338 (83% S). In a polar crystal these are the transverse frequencies.", "Each element's frequency in cm⁻¹, if one of its atoms moved in every primitive cell, all in step, with the other atoms held, as a root mean square over sites and directions: Cu 142, Co 201, Sn 159 and S 280. The root mean square of all the frequencies at Γ, with the three acoustic ones as zero, is 229 cm⁻¹."]}, "run_times": {"this_calculation": ["VASP, OFR2 forces in one displaced cell for Γ phonons, 26 runs (16 atoms, 144 k-points, spin-polarised): 20 to 54 min each on 16 vCPUs, summing to 13 h."]}}